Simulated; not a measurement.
{"material": "HfO2 with Y on 6.25% of the cation sites and compensating vacancies on 1.56% of the O sites, with the dopants filling adjacent cation planes in turn, normal to the polar phase's c axis, stress-free", "series": ["HfO2 with 2 Y on cation sites and 1 anion vacancy, in a cell of 32 formula units, stress-free: the dopants' arrangement changes", "HfO2 with 2 X on cation sites and 1 anion vacancy, in a cell of 32 formula units, with the dopants filling adjacent cation planes in turn, normal to the polar phase's c axis, stress-free: the element X changes", "HfO2 with 2n Y on cation sites and n anion vacancies, in a cell of 32 formula units, with the dopants filling adjacent cation planes in turn, normal to the polar phase's c axis, stress-free: the number n changes"], "method": "Plane-wave PAW DFT in our DFT code, with static nuclei, in a neutral periodic cell of 32 formula units, Hf30Y2O63. Structures were searched with the learned potential PET-MAD, which also proposed the steps, and relaxed on r²SCAN+rVV10's forces at the k-point (¼, ¼, ¼). Values in r²SCAN, PBEsol and LDA are each relaxed again in that functional, on its own lattice, and HSE06's are single points on the r²SCAN+rVV10 structures. Energies, gaps and charges are taken on four k-points that include Γ, after a search for lower electronic states, which also tries spin in the main method, and in the others if the gap is narrow. A gap is between the last filled and the first empty level there, a defect's included. The smooth cutoff is centred at 570 eV, or 510 eV in HSE06. The cell's edges are free and its angles held. The polar phase's long axis is a, its polar and spacer layers alternate along b, and its polar axis is c. Space groups are those of the pure oxides. The starting state was tested for a plateau by relaxing its atoms further, towards 0.001 eV/Å, and then its cell if they moved, and any fall of over 0.5 meV per formula unit was kept. The reversed states and any minimum on a route weren't tested so. Coordinations are Hoppe's effective ones, with their weighted bond lengths. The dopants' and vacancies' sites aren't searched again in the reversed state, so it can differ in energy. Uniform reversal is a climbing elastic band on which the rows of anions along c are held in step, as is the ions' net shift along a and b. The atoms are otherwise free. A barrier is its top over the starting state. That top wasn't tested for a second unstable direction, so a lower way may lie beside it. The polarisation is half the charge that a reversal moves along c, by Berry phases. Those phases, and the images' and the reversed state's energies, are at (¼, ¼, ¼). The steepest slope is the field along c at which the band's own path would run downhill throughout. Nothing is relaxed in a field, so it only estimates the intrinsic coercive field. Real films switch by nuclei and moving walls, at lower fields. The free path holds no atoms, and its barrier depends on the cell's size. It was searched with PET-MAD, on which its way between the saddles rests. The other methods have only the saddle that is highest in the main one.", "known_errors": ["The checks against measurements give mean differences, for r²SCAN+rVV10 unless another method is named. Our marks were set beforehand. A value's is in brackets, and changes between compositions or stresses have to be within 50% of their size, with 80% going the right way.", "The polarisation by the tetragonal route, against spontaneous ones inferred from Y-doped HfO2 films: 12% off on 3 values (mark 20%). This met our marks.", "That polarisation, against √3 times the remanent one of (111) HfO2 films with Ce, Y or Zr: 2.1 times as large on 5 values (mark 20%); the changes are 46% off; 2 of 2 go the right way. This missed our marks. A remanent value counts only the part of a film that is polar and switches.", "The steepest slope of a uniform reversal's energy against its polarisation, on the route where it's least, against the coercive fields along c of (111) HfO2 films with Ce, Y or Zr: 7.7 times as large on 5 values (mark 50%). This missed our marks. Films switch by nuclei and moving walls.", "Barriers have no measured values. Other dopants weren't checked, nor the effects of vacancies or strain.", "VASP's r²SCAN+rVV10 differs by 4% on 22 barriers (of 74 meV per formula unit on average).", "In undoped crystals, on 24 barriers (of 106 meV per formula unit on average), the differences from the RPA are 5% for r²SCAN+rVV10, 7% for r²SCAN, 5% for PBEsol, 9% for LDA and 12% for HSE06.", "The free path is searched twice, the second time harder, and the lower sound one is kept. ", "Our DFT code warns that the Berry phases' mesh is coarse, but 2×2×4 k-points changed 15 polarisations by 0.3% at most.", "Another quasi-random arrangement of the dopants changed 48 uniform barriers by 11% on average, and 37 meV per formula unit at most."], "starting_state": {"r²SCAN+rVV10": {"a_b_c_A": [5.24, 5.037, 5.069], "volume_per_cation_site_A3": 33.44, "by_element": {"Y": {"coordination": 5.9, "bond_A": 2.225, "bader_charge_e": 2.22}, "Hf": {"coordination": 6.7, "bond_A": 2.132, "bader_charge_e": 2.73}, "O": {"coordination": 3.4, "bond_A": 2.135, "bader_charge_e": -1.37}}, "mean_anion_shifts_from_fluorite_A": {"tetragonal_along_a": 0.338, "polar_along_c": 0.277, "antipolar_along_c": 0.277}}, "gap_eV": {"r²SCAN+rVV10": 3.68, "HSE06": 4.82}}, "uniform_reversal": {"by the tetragonal structure": {"motion": "The threefold oxygens go back through their fluorite sites, and the same layers end polar.", "barrier_meV_per_formula_unit": {"r²SCAN+rVV10": 70.6, "r²SCAN": 70.2, "PBEsol": 65.5, "LDA": 64.0, "HSE06": 65.5}, "polarisation_uC_per_cm2": {"r²SCAN+rVV10": 49.6, "r²SCAN": 48.0, "PBEsol": 50.1, "LDA": 52.2}, "steepest_slope_as_a_field_there_and_back_MV_per_cm": {"r²SCAN+rVV10": [15.0, 14.2], "r²SCAN": [15.0, 13.5], "PBEsol": [14.8, 13.3], "LDA": [13.8, 13.3]}, "reversed_state's_energy_meV_per_formula_unit": {"r²SCAN+rVV10": 17.2, "r²SCAN": 15.7, "PBEsol": 15.5, "LDA": 17.4}, "r²SCAN+rVV10": {"band": "It began as a straight one by the undistorted tetragonal structure, since a band by way of the relaxed tetragonal minimum was higher.", "anions'_mean_travel_against_the_cations_A": 0.54, "effective_charge_of_an_anion_over_that_travel_e": -1.95, "images": {"charge_switched_uC_per_cm2": [0.0, 6.1, 12.5, 19.5, 27.4, 36.3, 49.3, 60.7, 67.7, 79.0, 86.7, 93.0, 99.3], "energy_meV_per_formula_unit": [0.0, 7.3, 25.2, 46.3, 61.5, 65.7, 64.4, 68.2, 70.6, 61.8, 42.3, 24.6, 17.2], "largest_force_left_eV_per_A": 0.04}}, "top": {"r²SCAN+rVV10": {"a_b_c_A": [5.198, 5.068, 5.075], "volume_per_cation_site_A3": 33.42, "by_element": {"Y": {"coordination": 6.7, "bond_A": 2.248, "bader_charge_e": 2.23}, "Hf": {"coordination": 6.4, "bond_A": 2.13, "bader_charge_e": 2.73}, "O": {"coordination": 3.3, "bond_A": 2.136, "bader_charge_e": -1.37}}, "mean_anion_shifts_from_fluorite_A": {"tetragonal_along_a": 0.27, "polar_along_c": -0.082, "antipolar_along_c": -0.059}}, "gap_eV": {"r²SCAN+rVV10": 4.34, "HSE06": 5.47}}}, "with the layers changing roles": {"motion": "The spacer layers turn polar as the polar ones turn into spacers. Halfway is the Pbcn structure, or the tetragonal one where the antipolar shift vanishes.", "barrier_meV_per_formula_unit": {"r²SCAN+rVV10": 93.7, "r²SCAN": 67.2, "PBEsol": 91.8, "HSE06": 54.9}, "HSE06_along_the_band": {"about": "The r²SCAN+rVV10 top is image 8, where the start is 0. HSE06 was run on each inner image whose r²SCAN+rVV10 energy over the start is positive and exceeds 80% of HSE06's at that top, and its highest counts as its top. Its own path wasn't relaxed.", "energy_by_image_meV_per_formula_unit": {"2": 33.8, "3": 49.5, "4": 44.7, "5": 31.4, "6": 20.3, "7": 33.0, "8": 51.3, "9": 54.9, "10": 40.9}}, "another_way": "In r²SCAN+rVV10 this band keeps an antipolar shift halfway, as the Pbcn structure does. A second band to the same state, begun by the tetragonal structure, has a barrier of 70.8 meV per formula unit. So this route's other values aren't for the lowest way to that state.", "polarisation_uC_per_cm2": {"r²SCAN+rVV10": 49.4, "r²SCAN": 47.8, "PBEsol": 49.9, "LDA": 52.1}, "steepest_slope_as_a_field_there_and_back_MV_per_cm": {"r²SCAN+rVV10": [16.9, 16.1], "r²SCAN": [13.6, 12.9], "PBEsol": [16.4, 15.2]}, "reversed_state's_energy_meV_per_formula_unit": {"r²SCAN+rVV10": 11.3, "r²SCAN": 10.4, "PBEsol": 12.2, "LDA": 14.1}, "no_field": "In LDA the band takes another way, or is too irregular for one.", "antipolar_shift_near_halfway_A": {"r²SCAN+rVV10": 0.39, "r²SCAN": 0.4, "PBEsol": 0.39, "LDA": 0.02}, "r²SCAN+rVV10": {"anions'_mean_travel_against_the_cations_A": 0.538, "effective_charge_of_an_anion_over_that_travel_e": -1.95, "images": {"charge_switched_uC_per_cm2": [0.0, 9.9, 20.7, 30.9, 40.6, 46.1, 50.1, 54.0, 61.2, 69.3, 78.8, 89.2, 98.8], "energy_meV_per_formula_unit": [0.0, 15.9, 53.0, 81.5, 90.3, 87.3, 84.8, 88.1, 93.8, 86.4, 60.7, 26.6, 11.3], "largest_force_left_eV_per_A": 0.04}}, "top": {"r²SCAN+rVV10": {"a_b_c_A": [5.508, 5.02, 5.139], "volume_per_cation_site_A3": 35.53, "by_element": {"Y": {"bond_A": 2.225, "bader_charge_e": 2.23}, "Hf": {"coordination": 5.8, "bond_A": 2.084, "bader_charge_e": 2.73}, "O": {"coordination": 2.9, "bond_A": 2.091, "bader_charge_e": -1.37}}, "mean_anion_shifts_from_fluorite_A": {"tetragonal_along_a": 0.469, "polar_along_c": -0.064, "antipolar_along_c": 0.313}}, "gap_eV": {"r²SCAN+rVV10": 4.06, "HSE06": 5.22}}}, "across the cation planes": {"motion": "The threefold oxygens go on through a plane of cations, by the Pbcm structure. That moves charge the opposite way to the other two routes.", "barrier_meV_per_formula_unit": {"r²SCAN+rVV10": 154.4, "r²SCAN": 166.5, "PBEsol": 157.6, "LDA": 155.3, "HSE06": 184.6}, "polarisation_uC_per_cm2": {"r²SCAN+rVV10": 66.2, "r²SCAN": 67.2, "PBEsol": 65.8, "LDA": 65.6}, "steepest_slope_as_a_field_there_and_back_MV_per_cm": {"r²SCAN+rVV10": [16.7, 16.7], "r²SCAN": [17.5, 17.5], "PBEsol": [17.2, 17.1], "LDA": [17.5, 17.5]}, "reversed_state's_energy_meV_per_formula_unit": {"r²SCAN+rVV10": -0.1, "r²SCAN": -0.1, "PBEsol": -0.1, "LDA": -0.1}, "r²SCAN+rVV10": {"anions'_mean_travel_against_the_cations_A": 0.693, "effective_charge_of_an_anion_over_that_travel_e": -2.03, "images": {"charge_switched_uC_per_cm2": [0.0, 8.1, 19.3, 33.6, 49.5, 66.1, 82.9, 98.8, 113.1, 124.3, 132.4], "energy_meV_per_formula_unit": [0.0, 9.6, 42.6, 92.0, 136.4, 154.3, 136.2, 91.7, 42.3, 9.4, -0.1], "largest_force_left_eV_per_A": 0.03}}, "top": {"r²SCAN+rVV10": {"a_b_c_A": [5.27, 4.991, 4.972], "volume_per_cation_site_A3": 32.69, "by_element": {"Y": {"coordination": 6.1, "bond_A": 2.257, "bader_charge_e": 2.22}, "Hf": {"coordination": 6.1, "bond_A": 2.11, "bader_charge_e": 2.72}, "O": {"coordination": 3.1, "bond_A": 2.104, "bader_charge_e": -1.36}}, "mean_anion_shifts_from_fluorite_A": {"tetragonal_along_a": 0.358, "polar_along_c": 0.611, "antipolar_along_c": 0.611}}, "gap_eV": {"r²SCAN+rVV10": 3.6, "HSE06": 4.65}}}}, "easiest_uniform_route": {"r²SCAN+rVV10": "by the tetragonal structure or with the layers changing roles (within 2 meV)", "r²SCAN": "with the layers changing roles", "note": "r²SCAN+rVV10 counts the second band with the layers changing roles. The other methods have only the first bands."}, "lowest_free_path_found": {"search": "PET-MAD relaxed 14 paths, towards 3 reversed states. The one that was kept, by its r²SCAN+rVV10 top, began as the route by the tetragonal structure, taken as a moving front. It has 1 high summit in PET-MAD, of which r²SCAN+rVV10 refined 1. No path began from the second, lower band with the layers changing roles, which might have led to a lower one.", "barrier_meV_per_formula_unit": {"r²SCAN+rVV10": 56.6, "r²SCAN": 55.7, "PBEsol": 51.8, "LDA": 49.5, "HSE06": 51.3}, "r²SCAN+rVV10": {"barrier_eV_per_cell": 1.81, "barrier_over_the_lowest_uniform_one": 0.8, "rows_of_oxygen_at_the_top": {"under a fifth of the way": 2, "on their way": 6, "over four fifths of the way": 0}}, "top": {"r²SCAN+rVV10": {"a_b_c_A": [5.195, 5.072, 5.083], "volume_per_cation_site_A3": 33.48, "by_element": {"Y": {"coordination": 6.6, "bond_A": 2.268, "bader_charge_e": 2.23}, "Hf": {"coordination": 6.5, "bond_A": 2.13, "bader_charge_e": 2.73}, "O": {"coordination": 3.3, "bond_A": 2.137, "bader_charge_e": -1.37}}, "mean_anion_shifts_from_fluorite_A": {"tetragonal_along_a": 0.28, "polar_along_c": 0.101, "antipolar_along_c": 0.082}}, "gap_eV": {"r²SCAN+rVV10": 4.33, "HSE06": 5.48}}}, "changes": {"from": "HfO2 with Y on 6.25% of the cation sites and compensating vacancies on 1.56% of the O sites, stress-free", "the barrier to uniform reversal by the tetragonal structure, in meV per formula unit": {"r²SCAN+rVV10": 4.2, "r²SCAN": 4.1, "PBEsol": 3.5, "LDA": 3.8, "HSE06": 4.5, "methods_agree_on_the_sign": "yes"}, "the barrier to uniform reversal with the layers changing roles, in meV per formula unit": {"r²SCAN+rVV10": -2.3, "r²SCAN": -2.0, "PBEsol": -0.8, "HSE06": -2.4, "methods_agree_on_the_sign": "too close to tell among these, but there is no value in LDA", "note": "The other case's record lists a doubt on this."}, "the barrier to uniform reversal across the cation planes, in meV per formula unit": {"r²SCAN+rVV10": -9.9, "r²SCAN": -9.5, "PBEsol": -7.2, "LDA": -7.0, "HSE06": -8.4, "methods_agree_on_the_sign": "yes"}, "the barrier on the lowest free path found, in meV per formula unit": {"r²SCAN": 0.0, "LDA": 0.0, "methods_agree_on_the_sign": "no", "note": "The two paths lead to different reversed states, by different routes, which the methods can rank differently."}, "the polarisation that reverses by the tetragonal structure, in μC/cm²": {"r²SCAN+rVV10": 0.6, "r²SCAN": 0.5, "PBEsol": 0.6, "LDA": 0.5, "methods_agree_on_the_sign": "yes"}, "the polarisation that reverses across the cation planes, in μC/cm²": {"LDA": -1.4, "methods_agree_on_the_sign": "yes"}}, "r²SCAN+rVV10_structure_at_the_top_by_the_tetragonal_structure": {"cell_A": [[10.396, 0.0, 0.0], [0.0, 10.137, 0.0], [0.0, 0.0, 10.149]], "fractional_positions": {"Y": "0.0044 0.0078 0.0292; 0.7405 0.7394 0.0289", "Hf": "0.9987 0.9994 0.5236; 0.0055 0.2448 0.2734; 0.0031 0.2467 0.7707; 0.9957 0.5021 0.0237; 0.9974 0.4928 0.5142; 0.0049 0.7483 0.2732; 0.0181 0.7273 0.7582; 0.2536 0.9998 0.2730; 0.2544 0.0065 0.7806; 0.2448 0.2526 0.0230; 0.2436 0.2494 0.5270; 0.2531 0.5064 0.2771; 0.2636 0.5061 0.7815; 0.2438 0.7500 0.0272; 0.2504 0.7561 0.5254; 0.4941 0.0060 0.0273; 0.4887 0.0102 0.5245; 0.5026 0.2490 0.2748; 0.5081 0.2556 0.7754; 0.4915 0.5070 0.0311; 0.4933 0.5055 0.5241; 0.5061 0.7485 0.2788; 0.5144 0.7520 0.7756; 0.7535 0.9978 0.2664; 0.7401 0.0099 0.7594; 0.7452 0.2442 0.0231; 0.7486 0.2499 0.5153; 0.7533 0.5016 0.2738; 0.7568 0.5027 0.7705; 0.7526 0.7518 0.5217", "O": "0.1490 0.1249 0.1521; 0.1001 0.1227 0.3997; 0.1473 0.1128 0.6444; 0.1123 0.1323 0.8919; 0.0874 0.3631 0.1322; 0.1530 0.3716 0.3866; 0.0903 0.3580 0.6297; 0.1603 0.3727 0.8837; 0.1457 0.6152 0.1431; 0.1029 0.6221 0.3962; 0.1534 0.6181 0.6481; 0.1136 0.6188 0.8969; 0.1085 0.8615 0.1484; 0.1559 0.8734 0.3921; 0.0962 0.8593 0.6305; 0.1379 0.8706 0.8855; 0.3959 0.1372 0.1454; 0.3491 0.1320 0.3961; 0.3948 0.1409 0.6465; 0.3551 0.1347 0.8978; 0.3382 0.3938 0.1328; 0.4051 0.3870 0.3835; 0.3401 0.3923 0.6323; 0.4102 0.3892 0.8851; 0.3908 0.6411 0.1473; 0.3523 0.6332 0.3968; 0.4041 0.6402 0.6456; 0.3596 0.6376 0.8984; 0.3445 0.8932 0.1297; 0.4050 0.8841 0.3877; 0.3426 0.8938 0.6354; 0.4063 0.8874 0.8832; 0.6449 0.1151 0.1441; 0.5995 0.1195 0.3951; 0.6415 0.1334 0.6424; 0.6007 0.1193 0.8936; 0.5863 0.3553 0.1257; 0.6532 0.3661 0.3826; 0.5937 0.3802 0.6389; 0.6657 0.3587 0.8771; 0.6317 0.6066 0.1544; 0.6033 0.6216 0.4005; 0.6559 0.6318 0.6482; 0.6042 0.6101 0.8914; 0.5910 0.8695 0.1405; 0.6598 0.8631 0.3824; 0.5970 0.8801 0.6330; 0.6653 0.8680 0.8752; 0.8885 0.1454 0.1502; 0.8500 0.1203 0.3982; 0.8951 0.1276 0.6437; 0.8523 0.1110 0.8927; 0.8338 0.3941 0.1248; 0.9003 0.3744 0.3841; 0.8429 0.3803 0.6331; 0.9101 0.3814 0.8835; 0.8985 0.6261 0.1539; 0.8514 0.6228 0.4000; 0.9049 0.6202 0.6393; 0.8691 0.6398 0.8856; 0.8538 0.8873 0.1326; 0.9050 0.8750 0.3910; 0.8529 0.8750 0.6547"}}, "notes_on_the_results": {"doubts": ["In LDA the band with the layers changing roles settled on another way than in r²SCAN+rVV10, so its top (64.9 meV per formula unit) isn't counted as this route's barrier."]}, "run_times": ["tighter r²SCAN+rVV10 relaxations of the phases in our DFT code, 5 runs (95 atoms): 64 to 96 s each on 8 vCPUs (AMD EPYC 9755).", "one route's r²SCAN+rVV10 relaxations and elastic bands in our DFT code, with starts and steps from PET-MAD, 5 runs (95 atoms): 651 to 1,429 s each on 8 vCPUs (AMD EPYC).", "a search for paths with PET-MAD, and its r²SCAN+rVV10 saddles in our DFT code, 2 runs (95 atoms): 1,238 to 1,376 s each on 16 vCPUs (AMD EPYC 9755, Intel Xeon 6975P-C).", "r²SCAN+rVV10 single points in our DFT code, with a search for lower electronic states and Bader charges (95 atoms): 2,208 s on 8 vCPUs (AMD EPYC 9755).", "the phases, bands and saddle relaxed again in r²SCAN, in our DFT code, with steps from PET-MAD (95 atoms): 2,076 s on 8 vCPUs (AMD EPYC 9755).", "tighter r²SCAN relaxations of the phases in our DFT code (95 atoms): 315 s on 8 vCPUs (AMD EPYC 9755).", "r²SCAN single points in our DFT code, with a search for lower electronic states (95 atoms): 1,179 s on 8 vCPUs (AMD EPYC 9755).", "the phases, bands and saddle relaxed again in PBEsol, in our DFT code, with steps from PET-MAD (95 atoms): 1,156 s on 8 vCPUs (AMD EPYC 9755).", "tighter PBEsol relaxations of the phases in our DFT code (95 atoms): 218 s on 8 vCPUs (AMD EPYC 9755).", "PBEsol single points in our DFT code, with a search for lower electronic states (95 atoms): 223 s on 8 vCPUs (AMD EPYC 9755).", "the phases, bands and saddle relaxed again in LDA, in our DFT code, with steps from PET-MAD (95 atoms): 2,677 s on 8 vCPUs (AMD EPYC 9755).", "tighter LDA relaxations of the phases in our DFT code (95 atoms): 160 s on 8 vCPUs (AMD EPYC 9755).", "LDA single points in our DFT code, with a search for lower electronic states (95 atoms): 227 s on 8 vCPUs (AMD EPYC 9755).", "HSE06 single points in our DFT code, with a search for lower electronic states, 2 runs (95 atoms): 77 to 81 s each on one H100.", "r²SCAN+rVV10 single points in our DFT code, with a search for lower electronic states and Berry phases (95 atoms): 2,826 s on 8 vCPUs (AMD EPYC 9755).", "r²SCAN single points in our DFT code, with a search for lower electronic states and Berry phases (95 atoms): 2,572 s on 8 vCPUs (AMD EPYC 9755).", "PBEsol single points in our DFT code, with a search for lower electronic states and Berry phases (95 atoms): 723 s on 8 vCPUs (AMD EPYC 9755).", "LDA single points in our DFT code, with a search for lower electronic states and Berry phases (95 atoms): 709 s on 8 vCPUs (AMD EPYC 9755).", "r²SCAN+rVV10 single points in our DFT code, with a search for lower electronic states (95 atoms): 227 s on 8 vCPUs (AMD EPYC 9755)."]}